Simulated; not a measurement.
{"molecule": "TiF4(SMe2)", "what": "The cross section and rate for the ionisation of (dimethyl sulfide)tetrafluorotitanium by electrons, with its polarisability, in the gas", "formula": "C2H6F4STi", "ligands": {"SMe2": "dimethyl sulfide"}, "about": "Each species is calculated as one molecule in vacuum, in its lowest form found. Molecules are chosen to fill series, and some have never been made.", "series": ["The ions of MF4(SMe2), in the gas", "The ions of Ti(SMe2)X4, in the gas", "The ions of TiF4L (L neutral), in the gas"], "method": {"structure": "The lowest form found of the neutral, a singlet, from starts that the learned potential OrbMol-v2 proposed. It was relaxed in ωB97X-D3(BJ), in PySCF.", "cross_section": "The binary-encounter-Bethe (BEB) model of Kim and Rudd (Phys. Rev. A 50, 3954), a formula with no fitted constant, on the binding and kinetic energies of Hartree–Fock orbitals from PySCF 2.15.1. Those are in def2-TZVP. The level with the largest share (95%) of the orbital that ωB97X-D3(BJ)'s ion lacks is moved to ωB97M-V's vertical ionisation energy, as is any that lies above that, and the others keep Hartree–Fock's energies, which are often too deep. The rates depend strongly on those levels, so they're rougher than the peak. It's the total over all the ions that a collision gives, but leaves out excitation followed by autoionisation. Orbitals of like energies are listed together. Atoms beyond Ne have that basis uncontracted, and SBKJC core potentials, after Huo and Kim (Chem. Phys. Lett. 319, 576). Ionisation from those cores is left out.", "on_G₀W₀'s_levels": "The same sum, on ωB97X-D3(BJ)'s orbitals in that basis, with their binding energies from PySCF's G₀W₀ (density-fitted, by analytic continuation), and with no level moved. Each estimates a band of the photoelectron spectrum, without spin–orbit coupling, though beyond about 20 eV a real band often breaks up into satellites. Levels that DFT puts deeper than 40 eV only keep DFT's energies, and are marked so. A level's make-up is Löwdin's, in the free atoms' orbitals.", "dipole_and_polarisability": "ωB97M-V without its VV10 term, in PySCF, with all electrons in x2c-TZVPPall and diffuse functions. The polarisability is the electronic part alone, from the dipole in small static fields."}, "checks_against_measurements": ["On 1 measured peak cross section of a transition metal's compound, BEB on Hartree–Fock's levels is off by 0.30 Å² (2.0%), but that is too few to judge. BEB on G₀W₀'s levels is off by 9.7%.", "The rates, and the cross sections away from the peak, aren't checked.", "On 23 measured first photoelectron bands of transition metals' compounds (mostly closed shells), G₀W₀ is off by a mean of 0.25 eV (2.6%) and at most 0.7 eV, which passes the limit of 5% that was set beforehand. Their deeper levels aren't checked.", "On 16 measured polarisabilities (of hydrides, halides, three metallocenes and OsO4), ωB97M-V is off by a mean of 0.31 Å³ (3.6%), which passes the limit of 6% that was set beforehand, as do its trends. It had no case like this one, so this counts as unchecked."], "vertical_ionisation_energy_eV": {"ωB97M-V": 10.06, "PBE0-D3(BJ)": 9.92, "r²SCAN-D4": 9.74, "B2GP-PLYP-D3(BJ)": 10.02}, "Hartree–Fock_orbitals_[binding_eV,kinetic_eV,electrons]": [[11.0, 26.4, 2, "moved to the ionisation energy"], [13.2, 28.5, 2], [14.6, 29.5, 2], [16.2, 29.8, 2], [16.5, 47.8, 2], [16.7, 76.0, 2], [16.9, 48.2, 2], [16.9, 68.4, 2], [17.2, 81.4, 2], [17.3, 40.7, 2], [17.6, 81.2, 4], [18.0, 78.2, 2], [18.4, 67.5, 4], [18.6, 78.6, 4], [18.8, 83.0, 4], [23.1, 25.7, 2], [26.8, 34.0, 2], [30.3, 21.8, 2], [41.9, 108.2, 6], [42.5, 105.6, 2], [55.3, 66.5, 6], [85.5, 37.8, 2], [307.0, 435.9, 4], [715.1, 1013.4, 8]], "BEB_cross_section_Å²": {"12 eV": 0.287, "15 eV": 0.857, "20 eV": 2.91, "30 eV": 7.61, "50 eV": 12.3, "70 eV": 14.0, "100 eV": 14.5, "200 eV": 12.6, "500 eV": 7.94, "1000 eV": 4.97}, "its_peak": {"eV": 96, "Å²": 14.5}, "BEB_rate_coefficient_for_Maxwellian_electrons_m³_per_s": {"kT = 2 eV": {"value": 1.6e-16, "with_the_methods'_highest_and_lowest_ionisation_energies": [1.6e-16, 1.9e-16]}, "kT = 3 eV": {"value": 1.4e-15, "with_the_methods'_highest_and_lowest_ionisation_energies": [1.4e-15, 1.6e-15]}, "kT = 5 eV": {"value": 1.1e-14, "with_the_methods'_highest_and_lowest_ionisation_energies": [1.1e-14, 1.2e-14]}, "kT = 10 eV": {"value": 7.4e-14, "with_the_methods'_highest_and_lowest_ionisation_energies": [7.4e-14, 7.5e-14]}}, "on_G₀W₀'s_levels": {"G₀W₀_levels_[binding_eV,kinetic_eV,electrons,make-up]": [[10.3, 29.2, 2, "76% S 3p"], [12.4, 32.3, 2, "48% S 3p, 21% C 2p"], [13.8, 32.1, 2, "54% C 2p, 21% H 1s"], [14.2, 87.0, 4, "96% F 2p"], [14.6, 84.4, 2, "96% F 2p"], [14.9, 69.1, 4, "71% F 2p"], [15.0, 82.0, 2, "95% F 2p"], [15.3, 54.4, 2, "45% F 2p, 32% C 2p"], [15.4, 82.7, 2, "87% F 2p"], [15.5, 43.8, 2, "38% C 2p, 27% F 2p"], [15.6, 66.4, 2, "63% F 2p"], [16.0, 60.6, 2, "55% F 2p"], [16.1, 82.1, 6, "78% F 2p"], [16.4, 37.5, 4, "40% C 2p, 22% F 2p"], [20.6, 26.8, 2, "29% S 3s, 24% H 1s"], [23.8, 34.9, 2, "53% C 2s, 34% H 1s"], [26.1, 21.7, 2, "38% S 3s, 31% C 2s"], [35.7, 109.3, 8, "90% F 2s"], [47.2, 65.2, 6, "95% Ti 3p", "DFT's"], [72.3, 37.1, 2, "98% Ti 3s", "DFT's"], [280.9, 435.5, 4, "99% C 1s", "DFT's"], [673.5, 1012.9, 8, "100% F 1s", "DFT's"]], "BEB_cross_section_Å²": {"12 eV": 0.223, "15 eV": 0.942, "20 eV": 4.23, "30 eV": 9.72, "50 eV": 14.9, "70 eV": 16.7, "100 eV": 17.1, "200 eV": 14.6, "500 eV": 9.18, "1000 eV": 5.72}, "its_peak": {"eV": 92, "Å²": 17.1}, "BEB_rate_coefficient_for_Maxwellian_electrons_m³_per_s": {"kT = 2 eV": 1.7e-16, "kT = 3 eV": 1.8e-15, "kT = 5 eV": 1.5e-14, "kT = 10 eV": 9.4e-14}, "agreement": "Its first level, at 10.31 eV, is 2% above ωB97M-V's vertical ionisation energy. Its peak is 18% above that on Hartree–Fock's levels, and its rate at kT = 3 eV is 26% above theirs."}, "in_ωB97M-V": {"dipole_moment_D": 4.82, "mean_polarisability_Å³": 12.2}, "atoms_in_ωB97X-D3(BJ)_Å": "Ti 0.000 0.000 0.000; F 0.598 -1.529 0.637; F -0.133 0.907 1.514; F -1.521 -0.560 -0.703; F 1.367 0.423 -1.039; C 0.283 3.461 -0.346; S -0.890 2.296 -1.040; C -2.335 2.619 -0.028; H 1.248 3.271 -0.834; H -0.035 4.492 -0.556; H 0.382 3.302 0.737; H -2.718 3.630 -0.225; H -2.089 2.501 1.036; H -3.097 1.880 -0.313", "run_times": ["ωB97X-D3(BJ) relaxations of a neutral species, with its vibrations, and its single points in four functionals and with spin–orbit coupling, and its ions at that structure, its Hartree–Fock orbitals and its dipole in small fields, in PySCF (14 atoms): 627 s on 8 vCPUs (AMD EPYC).", "ωB97X-D3(BJ) single points of a neutral and its cation, with the neutral's Hartree–Fock orbitals and G0W0 levels, in PySCF (14 atoms): 142 s on 8 vCPUs (Intel Xeon)."]}